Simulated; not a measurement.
{"film": "hydrogenated amorphous silicon carbide (SiC:H) with 42% H", "gas": "O₂", "method": "Plane-wave PAW DFT in VASP 6.6.1, at Γ, in fixed periodic cells with one neutral molecule or atom of the gas. The learned potential PET-MAD-S 1.6, with D3, proposed the sites and paths, and chose the optimiser's steps. It knows no spin, so it was shown N₂ in place of O₂. The search can therefore miss places where O₂ takes an electron from the film or reacts with it. Any structure here was then relaxed on r²SCAN+rVV10's own forces, with a cutoff of 400 eV and VASP's standard PAW datasets for most non-metals. Those settings also gave the vibrations, and leave multiple bonds such as N₂'s about 1% too long. Energies are single points at those structures, with more accurate datasets and a cutoff of 600 eV, in r²SCAN+rVV10, rev-vdW-DF2, PBE0-D3(BJ) and r²SCAN. The last lacks long-range dispersion, and any of them may prefer another site or path than the first's. O₂ is held in its triplet. Energies have no zero-point or thermal term, unless they say so.", "cells": "The film is modelled by 5 periodic cells, with no surface, which were chosen from 12 for a low energy and a wide gap. Each was built from chosen groups, with no dangling bond, by Wooten, Winer and Weaire's bond switching on our own rough springs, at a chosen 1.95 g/cm³, so its chemistry is assumed, and a deposited film has more defects. The learned potential PET-MAD-S 1.6 then relaxed each, with or without a brief anneal, and kept whichever of 70 or more local disturbances lowered it, and r²SCAN+rVV10 relaxed it to zero stress. This case tried 5 of them, with their atoms relaxed again in VASP.", "check_against_measurements": "This case has no verdict of its own. r²SCAN+rVV10's medians, with zero-point energy, were compared with measurements by marks that were set beforehand. For He, Ne, H₂, O₂, Ar and N₂ in plain, melt-quenched amorphous SiO₂ they're 0.07 eV from silica glass's heats of solution on average, and five bind too strongly. That passes the mark of 0.1 eV, but is 64% of their mean size, so it shows little more than that they're small. SiO₂ of ordinary density that was built by bond switching does the same.", "known_errors": "These are in r²SCAN+rVV10, with percentages of the values' mean size. A case's cells scatter by 0.12 eV (33%) on average, as a standard deviation, so a median of five is itself rough. In cells of 22 films, nearly all of light elements, eight k-points, relaxing at the final settings, or single points in a second code (our DFT code) each moved the value by at most 0.006 eV (under 2%) on average, as did eight copies of the cell with one molecule, in the learned potential. A harder search from another seed found a site more than 0.05 eV lower in 1 of 30 cells, by 0.38 eV (57% of that one).", "film_alone": {"atoms_in_a_cell": {"Si": 40, "C": 44, "H": 60}, "density_g_per_cm3": 1.96, "median_gap_at_Γ_eV": {"r²SCAN+rVV10": 3.07, "rev-vdW-DF2": 2.79, "PBE0-D3(BJ)": 4.47, "r²SCAN": 3.1}}, "definitions": "A cell's energy of solution is that of moving one molecule or atom from the vacuum to the lowest site found in that cell, and is negative where it binds. The gas has to stay whole, with no new covalent bond, though it may bind to a metal's ion, and H₂O, NH₃, HF and H₂ to any cation. The potential relaxed it from dozens of starts in each cell, and r²SCAN+rVV10 from the lowest few of those. A real film also has rare sites that cells so small lack, which could hold the first of a gas more tightly. The gas's vibrations are harmonic, with the film held. One whose force constant is negative or under 0.05 eV/Å² is listed as soft, and is raised to that wherever it's used. The film's strain energy is that of its atoms as they stand, with the gas taken away, minus the relaxed film's. Two of the film's atoms count as bonded up to 0.33 Å beyond their covalent radii's sum, but not a metal to a metal, Si or Ge, nor two cations that only share an edge. A bond is listed as broken or made only if their distance also changes by more than 0.5 Å.", "cells_with_a_value": 5, "free_gas_in_r²SCAN+rVV10": {"bonds_Å": [1.224], "wavenumbers_per_cm": [1640]}, "median_energy_of_solution_eV": {"r²SCAN+rVV10": -0.17, "rev-vdW-DF2": -0.12, "PBE0-D3(BJ)": -0.01, "r²SCAN": 0.1}, "methods_with_dispersion_agree": {"on_the_sign": true, "spread_eV": 0.16, "as_a_percent_of_r²SCAN+rVV10's": 94}, "r²SCAN+rVV10's_median_with_the_gas's_zero-point_energy_eV": -0.14, "by_cell": {"cell 1": {"energy_above_the_free_gas_eV": {"r²SCAN+rVV10": -0.17, "rev-vdW-DF2": -0.12, "PBE0-D3(BJ)": 0.02, "r²SCAN": 0.12}, "r²SCAN+rVV10": {"zero-point_energy_above_the_free_gas's_eV": 0.03, "gas's_wavenumbers_per_cm": [80, 90, 110, 130, 160, 1540], "gas's_bonds_Å": [1.231], "nearest_contacts_Å": "O···H 2.32, O···H 2.42, O···H 2.46, O···H 2.47, O···H 2.56, O···H 2.57", "gas's_Bader_charge": -0.1, "gas's_share_of_its_free_spin": 0.96, "from_its_centre_to_the_untouched_film's_nearest_atom_Å": 2.24, "film's_largest_move_Å": "H 0.13", "film's_strain_energy_eV": 0.03, "film's_bonds_changed": "none", "gas's_atoms_from_its_centre_Å": "O -0.57 -0.02 -0.24; O 0.57 0.02 0.24", "film's_atoms_within_4_Å_of_that_centre": "H 0.32 1.08 -2.08; H 0.08 -2.23 0.99; H -0.45 -1.94 -1.95; H 0.12 2.82 0.17; H 0.04 1.82 2.24; H 1.86 1.56 1.68; H -1.99 1.20 -1.82; H 2.48 -0.13 -1.65; H -1.44 2.65 -0.56; H 2.67 -1.34 0.71; C -0.88 -2.64 1.33; C -2.61 -0.17 1.87; H 0.99 -1.06 -2.87; Si -1.38 -1.33 2.64; C -0.49 3.19 -0.67; H 3.02 1.18 -0.59; Si 0.34 2.53 -2.31; H 1.81 -2.95 -0.08; C 0.19 -0.70 3.46; Si -1.77 -3.09 -0.32; C -0.72 -2.99 -1.83; Si 2.03 -0.53 2.96; C 3.27 0.61 -1.50; C -3.12 -1.77 -0.89; C -0.70 2.01 3.02; Si -2.39 1.61 2.34; C 2.54 1.18 2.45; C 2.86 -1.66 1.74; C -2.35 0.85 -2.80; Si -3.74 -0.85 0.60; H -2.83 2.48 1.22"}}, "cell 2": {"energy_above_the_free_gas_eV": {"r²SCAN+rVV10": 0.1, "rev-vdW-DF2": 0.17, "PBE0-D3(BJ)": 0.27, "r²SCAN": 0.37}, "r²SCAN+rVV10": {"zero-point_energy_above_the_free_gas's_eV": 0.04, "gas's_wavenumbers_per_cm": [80, 80, 140, 160, 230, 1550], "gas's_bonds_Å": [1.231], "nearest_contacts_Å": "O···H 1.97, O···H 2.31, O···H 2.35, O···H 2.43, O···H 2.49, O···H 2.54", "gas's_Bader_charge": -0.11, "gas's_share_of_its_free_spin": 0.95, "from_its_centre_to_the_untouched_film's_nearest_atom_Å": 2.07, "film's_largest_move_Å": "H 0.15", "film's_strain_energy_eV": 0.07, "film's_bonds_changed": "none", "gas's_atoms_from_its_centre_Å": "O -0.26 -0.33 0.45; O 0.26 0.33 -0.45", "film's_atoms_within_4_Å_of_that_centre": "H -2.02 -0.69 -0.36; H 1.27 0.03 2.14; H 2.29 -0.78 -0.85; H 0.11 1.22 2.27; H -0.99 -1.94 -1.53; H -0.85 2.59 -0.13; C 1.99 -0.76 1.98; H 1.42 -1.70 1.91; H 0.32 -1.42 -2.57; H -0.41 1.64 -2.47; H -1.97 1.51 -1.71; H 1.27 -2.75 -0.45; Si 3.02 -0.64 0.44; C -0.74 -1.68 -2.55; Si 0.40 3.08 0.51; C 0.62 2.19 2.21; C -3.03 -1.06 -0.19; H 1.61 2.34 -1.59; C -1.46 1.43 -2.68; H -1.33 -2.03 2.47; H 1.50 0.54 -3.23; H -0.79 -0.51 3.51; C 1.77 3.11 -0.83; H -2.38 0.93 2.69; Si -1.66 -0.28 -3.42"}}, "cell 3": {"energy_above_the_free_gas_eV": {"r²SCAN+rVV10": -0.26, "rev-vdW-DF2": -0.23, "PBE0-D3(BJ)": -0.16, "r²SCAN": -0.03}, "r²SCAN+rVV10": {"zero-point_energy_above_the_free_gas's_eV": 0.02, "gas's_wavenumbers_per_cm": [40, 60, 80, 110, 120, 1600], "gas's_bonds_Å": [1.226], "nearest_contacts_Å": "O···H 2.41, O···H 2.51, O···H 2.53, O···H 2.54, O···H 2.76, O···H 2.86", "gas's_Bader_charge": -0.04, "gas's_share_of_its_free_spin": 0.99, "from_its_centre_to_the_untouched_film's_nearest_atom_Å": 2.45, "film's_largest_move_Å": "H 0.10", "film's_strain_energy_eV": 0.01, "film's_bonds_changed": "none", "gas's_atoms_from_its_centre_Å": "O -0.52 0.14 0.29; O 0.52 -0.14 -0.29", "film's_atoms_within_4_Å_of_that_centre": "H 1.01 2.16 -0.82; H -0.96 -2.35 0.11; H -1.65 -1.80 -1.52; H 1.19 -2.44 -1.00; H -1.36 2.14 -1.41; H 0.91 -1.62 2.27; H 0.50 2.81 0.68; H -1.02 0.48 2.76; H -1.71 -0.40 -2.59; C 0.80 3.12 -0.34; H 2.66 0.15 1.94; H -3.26 0.41 -0.51; H 3.07 1.04 -0.94; H 0.73 -1.12 -3.19; C -2.13 -1.40 -2.42; H -1.67 -2.24 2.22; H 0.74 2.34 -2.72; Si -0.96 3.53 -1.01; H 1.95 2.57 2.04; H 2.77 -2.58 0.49; C 1.80 -3.06 -1.68; C -1.85 0.47 3.47; H -2.05 3.20 1.15; Si -1.09 -3.81 0.31"}}, "cell 4": {"energy_above_the_free_gas_eV": {"r²SCAN+rVV10": -0.33, "rev-vdW-DF2": -0.33, "PBE0-D3(BJ)": -0.25, "r²SCAN": -0.11}, "r²SCAN+rVV10": {"zero-point_energy_above_the_free_gas's_eV": 0.01, "gas's_wavenumbers_per_cm": [30, 40, 50, 60, 70, 1610], "gas's_bonds_Å": [1.226], "nearest_contacts_Å": "O···H 2.63, O···H 2.73, O···H 2.75, O···H 2.80, O···H 2.86, O···H 2.87", "gas's_Bader_charge": -0.03, "gas's_share_of_its_free_spin": 0.99, "from_its_centre_to_the_untouched_film's_nearest_atom_Å": 2.92, "film's_largest_move_Å": "H 0.04", "film's_strain_energy_eV": 0.0, "film's_bonds_changed": "none", "gas's_atoms_from_its_centre_Å": "O -0.36 0.06 0.49; O 0.36 -0.06 -0.49", "film's_atoms_within_4_Å_of_that_centre": "H -1.79 2.26 0.50; H -1.20 -1.35 -2.32; H -1.83 -2.31 -0.23; H 1.49 2.56 -0.77; H -0.62 -2.38 1.85; H 2.16 -1.92 1.07; H 0.43 2.19 -2.28; H 2.97 -0.81 -0.91; H 0.50 0.49 3.26; H 3.07 0.39 1.35; H -2.13 1.04 -2.60; H 0.38 0.89 -3.43; H 0.12 -3.62 -0.51; H 1.31 2.97 1.88; H -3.04 0.76 2.08; H 3.06 1.61 -1.52; C 0.04 -2.83 2.61; H 2.18 -0.05 -3.18; C 0.20 1.97 -3.32; C -1.89 3.35 0.48; H 0.28 -0.82 -3.82; C -1.90 -1.92 -2.94"}}, "cell 5": {"energy_above_the_free_gas_eV": {"r²SCAN+rVV10": -0.14, "rev-vdW-DF2": -0.08, "PBE0-D3(BJ)": -0.01, "r²SCAN": 0.1}, "r²SCAN+rVV10": {"zero-point_energy_above_the_free_gas's_eV": 0.03, "gas's_wavenumbers_per_cm": [40, 80, 100, 130, 160, 1580], "gas's_bonds_Å": [1.228], "nearest_contacts_Å": "O···H 2.42, O···H 2.57, O···H 2.63, O···H 2.64, O···H 2.68, O···H 2.73", "gas's_Bader_charge": -0.06, "gas's_share_of_its_free_spin": 0.98, "from_its_centre_to_the_untouched_film's_nearest_atom_Å": 2.24, "film's_largest_move_Å": "H 0.20", "film's_strain_energy_eV": 0.02, "film's_bonds_changed": "none", "gas's_atoms_from_its_centre_Å": "O -0.13 -0.55 0.25; O 0.13 0.55 -0.25", "film's_atoms_within_4_Å_of_that_centre": "H 2.32 -0.29 0.34; H 1.78 -0.01 1.99; H -2.06 1.62 0.59; H -0.14 -0.59 -2.71; C 2.67 -0.22 1.37; C -2.84 0.86 0.51; H -2.73 0.14 1.32; H 2.75 0.57 -1.22; Si -0.74 -1.90 -2.34; H 1.09 2.60 1.32; H -1.42 1.67 -2.26; H -1.25 -2.20 1.95; H 0.74 3.15 -0.31; Si -3.04 0.18 -1.22; C -2.45 -1.59 -1.51; H 1.59 -2.72 -1.39; C 1.43 3.27 0.52; C 0.69 -3.09 -1.88; H -1.41 3.48 0.05; C -2.52 1.57 -2.34; C 3.16 1.56 -1.42; Si -2.69 -2.83 -0.05; H 2.59 1.96 -2.27; H 1.27 -3.66 0.91; C -1.86 -3.09 1.70"}}}, "run_times": ["r²SCAN+rVV10 relaxation and vibrations of the free gas, in VASP (2 atoms): 442 s on 16 vCPUs (AMD EPYC).", "single points in r²SCAN+rVV10, then rev-vdW-DF2, then r²SCAN, then PBE0-D3(BJ), in VASP, 16 runs (2 to 146 atoms): 340 to 3,489 s each on 16 vCPUs (AMD EPYC, Intel Xeon).", "r²SCAN+rVV10 relaxation of the film alone, in VASP, 7 runs (144 atoms): 176 to 392 s each on 16 vCPUs (AMD EPYC, Intel Xeon).", "the search for sites and paths with the learned potential PET-MAD-S 1.6, 5 runs (146 atoms): 2,291 to 10,414 s each on 16 vCPUs (AMD EPYC, Intel Xeon).", "r²SCAN+rVV10 relaxation of the gas at a site, in VASP, 12 runs (146 atoms): 339 to 1,199 s each on 16 vCPUs (AMD EPYC, Intel Xeon).", "r²SCAN+rVV10 search for the saddle at a top, in VASP, 13 runs (146 atoms): 740 to 1,970 s each on 16 vCPUs (AMD EPYC, Intel Xeon).", "r²SCAN+rVV10 relaxations from both sides of the highest top, in VASP, 5 runs (146 atoms): 1,954 to 8,328 s each on 16 vCPUs (AMD EPYC).", "single points in r²SCAN+rVV10, in VASP, 10 runs (144 atoms): 171 to 295 s each on 16 vCPUs (AMD EPYC, Intel Xeon).", "r²SCAN+rVV10 vibrations of the gas in the held film, in VASP, 10 runs (146 atoms): 1,005 to 2,538 s each on 16 vCPUs (AMD EPYC, Intel Xeon)."]}